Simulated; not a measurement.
{"formula": "GaVF3", "space_group": "Pm-3m", "property": "effective masses", "method": {"name": "r²SCAN+U without spin–orbit coupling or phonons, as the bare bands' conductivity masses, averaged over each edge's carriers at 300 K", "program": "The DFT code and BoltzTraP2 26.3.1"}, "notes": ["The distance to the next band is the least at one k-point, among the states within 0.1 eV of the edge.", "The moments are held in their order, which a real crystal may have lost at 300 K. Another order, even of nearly the same energy, can halve or double a heavy mass.", "These masses can depend strongly on the U, and with the same U two codes differed by a quarter in one of our tests. Real carriers in such a crystal may hop as small polarons, which are left out.", "The remaining notes are on the crystal's structure and ground state.", "In our tests on five chlorides and bromides, the gap in r²SCAN with a U was up to 1.5 eV too narrow. We have tested no fluoride, whose gap may be several eV too narrow.", "r²SCAN+U can choose the wrong magnetic order, or give one to a crystal that really has none."], "caution": "Some of these results are doubtful; see the notes after them.", "structure": {"cell": {"a": 4.129}, "sites": [["Ga", "1a", 0, 0, 0], ["V", "1b", 0.5, 0.5, 0.5], ["F", "3c", 0, 0.5, 0.5]], "relaxed_in": "r²SCAN+U (U = 1 eV on V)", "starting_structure": "a calculated one from the Alexandria database"}, "values": {"electron_mass_mₑ": 0.52, "electron_density_of_states_mass_mₑ": 1.2, "effective_density_of_conduction_states_at_300_K_per_cm3": 3.2e+19, "distance_to_the_next_conduction_band_of_its_spin_eV": 1.08, "hole_mass_mₑ": 27, "hole_density_of_states_mass_mₑ": 48, "effective_density_of_valence_states_at_300_K_per_cm3": 8.2e+21, "distance_to_the_next_valence_band_of_its_spin_eV": 0.0}, "ground_state": {"method": "r²SCAN+U", "program": "dft", "energy_above_hull_meV_per_atom": 194, "magnetic_order": "antiferromagnetic"}, "notes_on_the_results": {"notes": ["Two bands of one spin meet at the valence top, to within 5 meV.", "The gap of these bands, 0.87 eV, is well under HSE06's, 1.82, but HSE06 can overstate the gaps of such compounds, so either may be the nearer.", "The magnetic cell is twice as large as the crystal's primitive cell. That folds the bands, so the next band can be the same one, brought from another wavevector."], "on_the_method": {"known_error": "We have no test on magnets or on bands as narrow as its holes', whose masses depend strongly on the functional and the U, and whose real carriers often hop as small polarons."}}, "run_times": {"this_property": ["r²SCAN+U single point with band energies, 2 runs (10 atoms, 7×7×7 k-mesh, spin-polarised): 6 s (bands at 1 k-point) and 10 s (bands at 20 k-points) on 4 vCPUs (AMD EPYC).", "r²SCAN+U single point with band energies, 5 runs (10 atoms, 7×7×7 k-mesh, spin-polarised): from 6 s (bands at 60 k-points) to 23 s (bands at 320 k-points) on 16 vCPUs (AMD EPYC), summing to 59 s.", "BoltzTraP2, band interpolation and Boltzmann transport (10 atoms, 8 bands, 216 irreducible k-points): 15 s on 4 vCPUs (AMD EPYC).", "Together these used 18 vCPU-minutes."]}}